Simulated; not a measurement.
{"step": "SiH2I2* → SiH2I* + I*", "covered_by": "PF3*, 2 in the cell, or 1.7 a nm²", "face": "NiSi₂(111)", "about": "Part of a network of reactions for the thermal atomic layer deposition of NiSi2 on itself. In rev-vdW-DF2 it had the lowest surface energy of 18 endings of 9 low-index faces that aren't polar, each in its smallest cell, at chemical potentials midway between those of the film's equilibria with its two neighbouring solids. In rev-vdW-DF2's tests of this slab with Cl, CO and an adatom, a finer k-mesh than the energies' moved an energy of adsorption by up to 0.02 eV (2.5%), a wider cell (where the site was the same) by 0.009 eV (1.1%), and more held layers by 0.01 eV (1.2%), where the percentages are of those energies' mean size.", "method": "Plane-wave PAW DFT in our DFT code. rev-vdW-DF2 made the structures and vibrations, from starts that learned potentials proposed, and r²SCAN+rVV10, optB88-vdW and RPBE are single points on those structures. optB88-vdW is close kin to rev-vdW-DF2, so their agreement shows little. RPBE has no dispersion, so it binds large fragments too weakly, to the slab and to each other. A star marks what is adsorbed. Energies are electronic, with no zero-point energy unless they say so. PET-MAD ran with D3 dispersion. The slab is Ni36Si72, with its lowest 54 atoms held, in a cell of 1.15 nm² by 30 Å, with a dipole correction. Its k-mesh is 2×2 shifted for structures and 3×3 shifted for energies, which are extrapolated from a Gaussian smearing of 0.2 eV. Each energy had a search for lower electronic states. rev-vdW-DF2's also tested for a magnet, and the other methods have spin only where it found one. In a bond or a structure the slab's atoms are marked (s) and the layer's (l), and z is from the slab's highest atom under the layer alone. Atoms count as bonded within 1.22 times the sum of their covalent radii plus 0.1 Å, and hollows of different stacking aren't told apart. Wavenumbers are with the slab held still, so by the reduced mass the stretch of a bond to one of its atoms is too low, by up to about half where that atom is much the lighter. The layer is held still too, so the stretch of a heavy atom's bond to one of its light atoms can be several times too low. The layer's copies are spectators, and whatever the equation names is added to them. Every structure has that same count, which stay whole on the slab but are arranged anew, and its energy is taken against the layer alone, as its own search arranged it, which needn't be the lowest way. What is added can squeeze the spectators into the rest of a small cell, which can cost more than on a wide face at this coverage. Only a metal atom that is added, bare or in a complex, may bond to spectators, and not if one of its ligands is their like. Any other bond to one counts as another species, and so as another step. Whether such a layer would form, or last at a process's temperature, isn't tested here. Each reactant and product is at its lowest found, in a cell of its own with the whole layer. But SiH2I2* was sought by landing the free molecule, so a lower form may lie behind a barrier. A path may pass through such a form, and the values still count from the given one.", "the_layer_alone_in_rev-vdW-DF2": {"copies_by_their_bonds": {"P to 1 Si": 2}}, "search": "The learned potential PET-MAD began 18 scans and 40 guesses with the bonds half made, tried tops in 64 further arrangements of the spectators, and refined the lowest. DFT tried 3 of its lowest paths, and a lower one may exist. Moves between sites, of the spectators too, are taken to be faster than the step.", "known_errors": ["Against 15 barriers of small molecules on Ru, Rh, Ir and NiAl, derived from measurements (three are those of functionals that match molecular beams, one of them RPBE), the mean absolute error was 0.41 eV (46% of the mean size) in rev-vdW-DF2, 0.50 (55%) in r²SCAN+rVV10, 0.35 (39%) in optB88-vdW and 0.16 (18%) in RPBE. On average rev-vdW-DF2 put the 7 from the gas 0.56 eV (77%) too low, the 5 splittings on the surface 0.29 eV (31%) too low and the 3 recombinations 0.28 eV (22%) too high. In rev-vdW-DF2, 29 differences between them of over 0.2 eV (0.87 on average) were 58% off, and 86% had the right sign. So rev-vdW-DF2 missed our pass mark (0.2 eV and 25%, with differences under 50% off and 85% right in sign). RPBE met it. Trends between faces are barely tested. No measured case had a halogen, a precursor or a large ligand, or was on Mo or a silicide.", "That check is of clean faces. Among spectators only two values were checked, water's binding among O on Ru and CO's barrier to burning among O on Rh (with 0.44 of a layer, against the measured 0.5), and the mean absolute error was 0.18 eV (20% of the mean size) in rev-vdW-DF2, 0.33 (37%) in r²SCAN+rVV10, 0.18 (21%) in optB88-vdW and 0.27 (30%) in RPBE. These are too few for a pass.", "A lower arrangement may exist. A fragment that is no step's reactant has seldom had such a start.", "Of 161 random states and tops on covered faces, a search twice as long from another seed found one lower by over 0.1 eV for 29 (18%), by 1.12 eV at most, and only a higher one for 25. It found one for 1 of the 2 that had none.", "In 14 random cases with no spin in the narrower cells, VASP's r²SCAN+rVV10 gave the saddles' heights over their two ends within 0.008 eV of this program's on average (1.0% of their mean size), and 0.04 eV at worst."], "outcome": "On the lowest proposed path DFT couldn't converge this step's saddle, so the barrier is only an estimate, which may be too high or too low. The top is no stationary point: DFT relaxed it with its reacting coordinates held where PET-MAD's path was highest, and with springs on any other bond within the adsorbate that was about to part. Its distances from the slab were held too, as a first relaxation slid away from that point or was otherwise unsound. ", "top_above_the_reactants_eV": {"clean": {"rev-vdW-DF2": 0.24, "r²SCAN+rVV10": 0.31, "optB88-vdW": 0.26, "RPBE": 0.41}}, "top_above_the_free_molecule_eV": {"clean": {"rev-vdW-DF2": -0.3, "r²SCAN+rVV10": -0.24, "optB88-vdW": -0.39, "RPBE": 0.67}}, "top_above_the_products_eV": {"clean": {"rev-vdW-DF2": 1.31, "r²SCAN+rVV10": 1.54, "optB88-vdW": 1.33, "RPBE": 1.4}}, "reaction_energy_eV": {"covered": {"rev-vdW-DF2": -1.25, "r²SCAN+rVV10": -1.39, "optB88-vdW": -1.25, "RPBE": -1.22, "range": "0.17 eV, 13% of their mean size (0.14 eV without RPBE)", "signs": "agree"}, "clean": {"rev-vdW-DF2": -1.08, "r²SCAN+rVV10": -1.23, "optB88-vdW": -1.07, "RPBE": -0.99}}, "in_rev-vdW-DF2": {"apart": {"SiH2I2*": "it lies clear of the slab", "I*": "I to 1 Si", "SiH2I*": "Si to 1 Si"}, "at_the_top": {"bonds_to_the_slab_Å": {"Si2–Si(s)": [2.64]}, "own_bonds_Å": {"I1–Si2": 2.64, "Si2–H3": 1.5, "Si2–H4": 1.52, "Si2–I5": 2.55}, "bader_charge_e": -0.28, "bader_charges_e": {"I1": -0.41, "Si2": 1.82, "H3": -0.63, "H4": -0.61, "I5": -0.44}, "work_function_eV": {"the_layer_alone": 4.33, "with_it": 4.86}, "wavenumbers_cm-1": "65i 15i 25 25 48 63 97 197 246 456 476 792 941 1926 2082", "to_the_nearest_spectators_Å": ["I5–F(l) 3.79", "I5–F(l) 3.97"], "structure_Å": "I1 0.00 0.00 2.93; Si2 -2.24 1.37 2.66; H3 -2.45 1.19 4.13; H4 -3.48 0.69 2.09; I5 -2.36 3.90 2.93; Si(s) -1.66 1.65 0.09; F(l) -2.73 7.66 3.13; F(l) -6.32 4.23 3.05"}}, "notes": ["The two faces' tops are bound in unlike ways, so their difference includes a change of path.", "In RPBE the reactant lies above the free molecule at this structure, so barriers and rates from that state mean little there."], "doubts": ["The barrier to getting through the layer from the gas has no estimate here, and may be what limits this step.", "Some of these results are doubtful; see the notes after them."], "notes_on_the_results": {"doubts": ["In rev-vdW-DF2 1 of 4 starts of SiH2I2* didn't stay as they were. The lowest of those bonded to a spectator, or changed or pushed off one, 0.19 eV below the given state, which may be short-lived.", "In rev-vdW-DF2 2 of 4 starts of I* didn't stay as they were. The lowest of those bonded to a spectator, or changed or pushed off one, 0.31 eV below the given state, which may be short-lived.", "In rev-vdW-DF2 2 of 5 starts of SiH2I* didn't stay as they were. The lowest of those bonded to a spectator, or changed or pushed off one, 0.38 eV below the given state, which may be short-lived."]}, "run_times": ["a search for a fragment's layers with the learned potential PET-MAD (144 atoms): 3,262 s on 16 vCPUs (AMD EPYC).", "anneals by molecular dynamics, and relaxations with a learned potential, and not DFT (116 atoms): 118 s on one shared H100.", "relaxations with a learned potential, and not DFT (116 atoms): 2 s on one shared H100.", "rev-vdW-DF2 relaxation of a slab in our DFT code, 4 runs (116 atoms): 98 to 170 s each on 16 vCPUs (AMD EPYC).", "rev-vdW-DF2 single point on a slab in our DFT code, with a search for lower electronic states, 4 runs (116 to 121 atoms): 29 to 837 s each on 16 vCPUs (AMD EPYC, Intel Xeon).", "a search for a fragment's poses with the learned potential PET-MAD (113 atoms): 579 s on 16 vCPUs (AMD EPYC).", "a search for a step's saddles with the learned potential PET-MAD, 2 runs (113 to 121 atoms): 2,275 to 3,537 s each on 16 vCPUs (Intel Xeon).", "a search for a fragment's poses among spectators with the learned potential PET-MAD (121 atoms): 396 s on 16 vCPUs (AMD EPYC).", "rev-vdW-DF2 search for a saddle and its ends in our DFT code, with the learned potential PET-MAD choosing the steps, 2 runs (121 atoms): 3,366 to 6,030 s each on 16 vCPUs (Intel Xeon).", "r²SCAN+rVV10 single point on a slab in our DFT code, with a search for lower electronic states, 2 runs (116 to 121 atoms): 179 to 470 s each on 16 vCPUs (AMD EPYC, Intel Xeon).", "optB88-vdW single point on a slab in our DFT code, with a search for lower electronic states, 2 runs (116 to 121 atoms): 94 to 109 s each on 16 vCPUs (Intel Xeon).", "RPBE single point on a slab in our DFT code, with a search for lower electronic states, 2 runs (116 to 121 atoms): 116 to 121 s each on 16 vCPUs (Intel Xeon).", "rev-vdW-DF2 relaxation of a held top in our DFT code, with the learned potential PET-MAD choosing the steps, 2 runs (121 atoms): 166 to 524 s each on 16 vCPUs (Intel Xeon).", "rev-vdW-DF2 force constants of an adsorbate by finite differences in our DFT code (121 atoms): 567 s on 16 vCPUs (Intel Xeon)."]}